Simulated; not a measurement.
{"formula": "Ti3IrC", "space_group": "Imma", "property": "electric field gradients and quadrupole couplings", "method": {"name": "r²SCAN", "program": "dft", "known_error": "These runs use's own PAW data, which differ from the ground state's."}, "notes": ["The gradients are for atoms at rest. Vzz is the tensor's principal value of largest size. A coupling is the size of eQVzz/h, for the isotope's tabulated quadrupole moment Q (Stone, IAEA, INDC(NDS)-0833, 2021). A site's number counts its element's sites in the structure's order.", "Spin–orbit coupling is left out, which can move the gradients at and beside Ir. In our tests it moved some heavy elements' by next to nothing, and Bi's in Bi₂Se₃ by over half."], "caution": "Some of these results are doubtful; see the notes after them.", "structure": {"cell": {"a": 5.834, "b": 8.193, "c": 5.888}, "sites": [["Ti", "4e", 0, 0.25, 0.0868], ["Ti", "8g", 0.25, 0.5486, 0.25], ["Ir", "4e", 0, 0.25, 0.5091], ["C", "4a", 0, 0, 0]], "relaxed_in": "r²SCAN", "starting_structure": "a calculated one from the Open Quantum Materials Database"}, "values": {"sites": {"Ti1": {"Vzz_1e21_V_per_m2": -7.51, "asymmetry": 0.12, "isotope": "49Ti", "quadrupole_coupling_size_MHz": 44.8, "highest_NQR_line_MHz": 9.59}, "Ti2": {"Vzz_1e21_V_per_m2": -7.95, "asymmetry": 0.05, "isotope": "49Ti", "quadrupole_coupling_size_MHz": 47.5, "highest_NQR_line_MHz": 10.2}, "Ir": {"Vzz_1e21_V_per_m2": -10.8, "asymmetry": 0.21, "Vzz_axis": "along a", "isotope": "191Ir", "quadrupole_coupling_size_MHz": 213, "highest_NQR_line_MHz": 107}, "C": {"Vzz_1e21_V_per_m2": -0.22, "asymmetry": 0.74}}}, "ground_state": {"method": "r²SCAN", "program": "dft", "energy_above_hull_meV_per_atom": 45, "magnetic_order": "none"}, "notes_on_the_results": {"notes": ["By Löwdin's projections in the DFT code, Ir's d orbitals hold 7.97 electrons, and dxy + dx²−y² − (dxz + dyz)/2 − dz² is +0.05, with z along the axis of Vzz. These counts move charge from anions to cations, so they compare only between sites with like neighbours, and to about 0.03 electron. A positive imbalance makes Vzz more positive, but uneven p orbitals, which aren't counted, often outweigh it.", "The gradient at Ir is less sure than the known error says.", "At Ti1, Ti2 and C, a coarser mesh of k-points may change the gradient by up to a quarter, or by 0.04 × 10²¹ V/m² where it is small."]}, "run_times": {"this_property": ["r²SCAN single point with electric field gradients (10 atoms, 14×14×14 k-mesh): 2.9 min on 4 vCPUs (Intel Xeon).", "r²SCAN single point with electric field gradients on a coarser k-mesh as a check (10 atoms, 11×11×11 k-mesh): 39 s on 4 vCPUs (Intel Xeon).", "r²SCAN single point (10 atoms, 600 k-points): 22 s on 4 vCPUs (AMD EPYC).", "Together these used 16 vCPU-minutes."]}}